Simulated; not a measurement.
{"formula": "LaAuOSe", "space_group": "Cmme", "property": "quasiparticle band gap", "method": {"name": "G₀W₀ from r²SCAN, without phonons or spin–orbit coupling, but for the values that name the coupling", "program": "dft", "known_error": "In our tests on 16 compounds of silver, whose filled d levels lie near the valence top, G₀W₀ from r²SCAN was 0.2 eV narrower than the measured gap on average."}, "notes": ["For the gap with spin–orbit coupling, each band edge is moved as the coupling moves it in r²SCAN.", "The DFT code gives the quasiparticle levels, and our own scripts extrapolate them in plane waves and k-points and interpolate them onto a denser mesh of k-points.", "Coordinates of k are in the reciprocal axes of the conventional cell."], "structure": {"cell": {"a": 5.89, "b": 5.915, "c": 9.538}, "sites": [["La", "4g", 0, 0.25, 0.3747], ["Au", "4e", 0.25, 0.25, 0], ["O", "4b", 0.25, 0, 0.5], ["Se", "4g", 0, 0.25, 0.7895]], "relaxed_in": "r²SCAN", "starting_structure": "a calculated one from the Open Quantum Materials Database"}, "values": {"band_gap_eV": 1.78, "gap_type": "indirect", "valence_top_at": "zone-boundary point k = (0, 0, 0.5)", "conduction_bottom_at": "near k = (0.87, 0, 0)", "least_direct_gap_eV": 2.09, "least_direct_gap_at": "zone-boundary point k = (0, 0, 0.5)", "numerical_error_eV": 0.12, "quasiparticle_weight_at_valence_top": 0.78, "quasiparticle_weight_at_conduction_bottom": 0.8, "gap_between_the_same_states_in_r²SCAN_eV": 1.17, "gap_between_the_same_states_with_bare_exchange_eV": 6.8, "band_gap_with_spin_orbit_eV": 1.65, "conduction_bottom_with_spin_orbit_at": "zone-boundary point k = (0, 1, 0)", "least_direct_gap_with_spin_orbit_eV": 1.92}, "ground_state": {"method": "r²SCAN", "program": "dft", "energy_above_hull_meV_per_atom": 0, "band_gap_eV": 1.14, "band_gap_with_spin_orbit_eV": 1.05, "magnetic_order": "none"}, "notes_on_the_results": {"notes": ["On 72 k-points, with the screening and the empty bands cut off at 100 eV, G₀W₀'s gap is an unconverged 1.42 eV. Extrapolating the mesh, from 36 and 72 points, changes that by 0.00 eV. Extrapolating the basis, by runs with harder PAW files and cutoffs of up to 260 eV on a coarser mesh, and by a remainder that is fitted to higher cutoffs in small cells, changes it by +0.36 eV. An edge lies between the mesh's points, where the correction is interpolated. The numerical error is about ±0.12 eV, mostly from interpolating between the mesh's k-points."]}, "run_times": {"this_property": ["G₀W₀@r²SCAN quasiparticle energies with their ground state, 5 runs (8 atoms): from 8 s (4 k-points, 429 bands, 100 eV screening cutoff) to 65 s (4 k-points, 1,634 bands, 260 eV screening cutoff) on 4 vCPUs (Intel Xeon), summing to 2.6 min.", "G₀W₀@r²SCAN quasiparticle energies with their ground state (8 atoms, 72 k-points, 429 bands, 100 eV screening cutoff): 69 s on 16 vCPUs (Intel Xeon).", "r²SCAN single point with band energies, 2 runs (8 atoms, 64 k-points): 7 s (bands at 1 k-point) and 10 s (bands at 17 k-points) on 4 vCPUs (Intel Xeon).", "r²SCAN+SOC single point with band energies (8 atoms, 64 k-points, with a search for the band edges over many further k-points): 11 s on 16 vCPUs (AMD EPYC).", "Together these used 33 vCPU-minutes."]}}